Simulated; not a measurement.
{"material": "amorphous Zr₀.₉Mg₀.₁O₁.₉ on 4H-SiC", "family": "amorphous insulators on GaN and silicon carbide", "design": {"channel": "4H-SiC", "host": "Zr", "guest": "Mg", "share": 0.1, "nitrogen": 0}, "what": "one periodic stack of amorphous Zr₀.₉Mg₀.₁O₁.₉ and 4H-SiC(0001), with two interfaces", "formula": "Mg3Zr29C120H24O73Si120", "method": "Quenched from the melt with the learned potential PET-MAD, and partly relaxed in r²SCAN with the channel's inner planes held. The barriers use this stack's line-up, HSE06 edges for the channel, and dielectric-dependent PBE0 edges for the vibrating glass. The channel is two mirrored halves, whose backs are capped with hydrogen and face each other across a gap.", "check_against_measurements": {"summary": "Barriers for holes were compared with 18 photoemission values from three groups, mostly of simple oxides on GaN. A change of insulator within one group's values was 0.63 eV off, against 1.03 eV for predicting no change, but among the metal oxides alone it was hardly better than predicting no change. Barriers for electrons failed the same check (1.6 eV off, no better than no change), and oxynitrides, the interface's own dipole and the other properties are unchecked.", "properties": {"barrier for holes": {"bar": "missed, with an error in a change of 0.63 eV, where 0.5 was allowed and predicting no change gives 1.03", "least_change_taken_as_resolved": "0.65 eV"}}, "failed": {"barrier for electrons": "an error in a change of 1.63 eV, against a bar of 0.50 and 1.60 for predicting no change"}}, "known_limit": "Against 12 measured cases on GaN and SiC, ten of this method's conduction edges were within about 0.8 eV, as often high as low. MgO's was about 3 eV too low, and that of an oxide of Al and Ti 1.5 eV too high. So a change in the barrier for electrons between insulators was no better than predicting none.", "caveats": ["By our own rule, a cell is partly crystallised if its cations' strongest Bragg peak is over half a perfect crystal's. Glassy ones have 0.15 to 0.4 of it, and some lie between.", "The hybrid's gaps of these glasses can miss those of real films by about 2 eV either way. Silica's is 9.9 eV against a measured 8.9 (Afanas'ev and Stesmans, 2000), and MgO's barriers on GaN are 2.3 eV for holes and 0.1 for electrons, against a measured 1.2 and 2.8 (Supardan and colleagues, 2019)."], "quench_ps": 13.8, "partly_crystallised": false, "strongest_bragg_peak_of_the_cations": 0.314, "barriers_ev": {"electrons": 0.252, "holes": 2.131}, "r2scan_gap_at_one_k_point_ev": 2.5, "largest_force_left_ev_angstrom": 0.035, "structure_from_learned_potential": {"lattice_angstrom": [[9.228, 5.328, 0.0], [-9.228, 5.328, 0.0], [0.0, 0.0, 44.129]], "sites_fractional": [["Si", 0.0048, 0.5089, 0.6196], ["Si", 0.1721, 0.8453, 0.6192], ["Si", 0.003, 0.0071, 0.6218], ["Si", 0.1693, 0.34, 0.6206], ["Si", 0.3329, 0.6695, 0.6202], ["Si", 0.3363, 0.1767, 0.6223], ["Si", 0.5031, 0.5074, 0.6208], ["Si", 0.6691, 0.8381, 0.6239], ["Si", 0.5016, 0.0012, 0.6231], ["Si", 0.6689, 0.3392, 0.6215], ["Si", 0.8409, 0.6771, 0.6232], ["Si", 0.8376, 0.1745, 0.6218], ["C", 0.1693, 0.6748, 0.6061], ["C", 0.3403, 0.0104, 0.6074], ["C", 0.1688, 0.1717, 0.6072], ["C", 0.3356, 0.505, 0.606], ["C", 0.5034, 0.8369, 0.6078], ["C", 0.5032, 0.3393, 0.6073], ["C", 0.6727, 0.6745, 0.6085], ["C", 0.8342, 0.0048, 0.6084], ["C", 0.6676, 0.17, 0.6082], ["C", 0.8356, 0.5072, 0.6076], ["C", 0.0028, 0.8406, 0.6067], ["C", 0.0024, 0.34, 0.6067], ["Si", 0.167, 0.6678, 0.5635], ["Si", 0.335, 0.0024, 0.5643], ["Si", 0.167, 0.1671, 0.5643], ["Si", 0.3337, 0.5007, 0.5637], ["Si", 0.5012, 0.8341, 0.5645], ["Si", 0.5003, 0.3339, 0.5643], ["Si", 0.668, 0.6685, 0.5648], ["Si", 0.8329, 0.0004, 0.5647], ["Si", 0.6664, 0.1668, 0.5647], ["Si", 0.8333, 0.5015, 0.5643], ["Si", 0.9999, 0.8344, 0.564], ["Si", 0.0002, 0.3342, 0.5639], ["C", 0.1667, 0.5, 0.5498], ["C", 0.3333, 0.8333, 0.5498], ["C", 0.1667, 1.0, 0.5498], ["C", 0.3333, 0.3333, 0.5498], ["C", 0.5, 0.6667, 0.5498], ["C", 0.5, 0.1667, 0.5498], ["C", 0.6667, 0.5, 0.5498], ["C", 0.8333, 0.8333, 0.5498], ["C", 0.6667, 1.0, 0.5498], ["C", 0.8333, 0.3333, 0.5498], ["C", 0.0, 0.6667, 0.5498], ["C", 0.0, 0.1667, 0.5498], ["Si", 0.1667, 0.5, 0.5069], ["Si", 0.3333, 0.8333, 0.5069], ["Si", 0.1667, 1.0, 0.5069], ["Si", 0.3333, 0.3333, 0.5069], ["Si", 0.5, 0.6667, 0.5069], ["Si", 0.5, 0.1667, 0.5069], ["Si", 0.6667, 0.5, 0.5069], ["Si", 0.8333, 0.8333, 0.5069], ["Si", 0.6667, 1.0, 0.5069], ["Si", 0.8333, 0.3333, 0.5069], ["Si", 0.0, 0.6667, 0.5069], ["Si", 0.0, 0.1667, 0.5069], ["C", 0.1667, 0.6667, 0.4926], ["C", 0.3333, 0.0, 0.4926], ["C", 0.1667, 0.1667, 0.4926], ["C", 0.3333, 0.5, 0.4926], ["C", 0.5, 0.8333, 0.4926], ["C", 0.5, 0.3333, 0.4926], ["C", 0.6667, 0.6667, 0.4926], ["C", 0.8333, 0.0, 0.4926], ["C", 0.6667, 0.1667, 0.4926], ["C", 0.8333, 0.5, 0.4926], ["C", 0.0, 0.8333, 0.4926], ["C", 0.0, 0.3333, 0.4926], ["Si", 0.1667, 0.6667, 0.4498], ["Si", 0.3333, 0.0, 0.4498], ["Si", 0.1667, 0.1667, 0.4498], ["Si", 0.3333, 0.5, 0.4498], ["Si", 0.5, 0.8333, 0.4498], ["Si", 0.5, 0.3333, 0.4498], ["Si", 0.6667, 0.6667, 0.4498], ["Si", 0.8333, 0.0, 0.4498], ["Si", 0.6667, 0.1667, 0.4498], ["Si", 0.8333, 0.5, 0.4498], ["Si", 0.0, 0.8333, 0.4498], ["Si", 0.0, 0.3333, 0.4498], ["C", 1.0, 0.5, 0.4357], ["C", 0.1667, 0.8333, 0.4357], ["C", 0.0, 0.0, 0.4357], ["C", 0.1667, 0.3333, 0.4357], ["C", 0.3333, 0.6667, 0.4357], ["C", 0.3333, 0.1667, 0.4357], ["C", 0.5, 0.5, 0.4357], ["C", 0.6667, 0.8333, 0.4357], ["C", 0.5, 1.0, 0.4357], ["C", 0.6667, 0.3333, 0.4357], ["C", 0.8333, 0.6667, 0.4357], ["C", 0.8333, 0.1667, 0.4357], ["Si", 1.0, 0.5, 0.3928], ["Si", 0.1667, 0.8333, 0.3928], ["Si", 0.0, 0.0, 0.3928], ["Si", 0.1667, 0.3333, 0.3928], ["Si", 0.3333, 0.6667, 0.3928], ["Si", 0.3333, 0.1667, 0.3928], ["Si", 0.5, 0.5, 0.3928], ["Si", 0.6667, 0.8333, 0.3928], ["Si", 0.5, 1.0, 0.3928], ["Si", 0.6667, 0.3333, 0.3928], ["Si", 0.8333, 0.6667, 0.3928], ["Si", 0.8333, 0.1667, 0.3928], ["C", 0.1667, 0.6667, 0.3785], ["C", 0.3333, 0.0, 0.3785], ["C", 0.1667, 0.1667, 0.3785], ["C", 0.3333, 0.5, 0.3785], ["C", 0.5, 0.8333, 0.3785], ["C", 0.5, 0.3333, 0.3785], ["C", 0.6667, 0.6667, 0.3785], ["C", 0.8333, 0.0, 0.3785], ["C", 0.6667, 0.1667, 0.3785], ["C", 0.8333, 0.5, 0.3785], ["C", 0.0, 0.8333, 0.3785], ["C", 0.0, 0.3333, 0.3785], ["H", 0.1667, 0.6667, 0.3542], ["H", 0.3333, 0.0, 0.3542], ["H", 0.1667, 0.1667, 0.3542], ["H", 0.3333, 0.5, 0.3542], ["H", 0.5, 0.8333, 0.3542], ["H", 0.5, 0.3333, 0.3542], ["H", 0.6667, 0.6667, 0.3542], ["H", 0.8333, 0.0, 0.3542], ["H", 0.6667, 0.1667, 0.3542], ["H", 0.8333, 0.5, 0.3542], ["H", 0.0, 0.8333, 0.3542], ["H", 0.0, 0.3333, 0.3542], ["Si", 0.9951, 0.4979, 0.0018], ["Si", 0.165, 0.8334, 0.9999], ["Si", 0.9985, 0.9987, 0.9991], ["Si", 0.1645, 0.3324, 0.9995], ["Si", 0.3268, 0.6659, 0.0], ["Si", 0.3338, 0.168, 0.9995], ["Si", 0.4968, 0.5007, 0.0002], ["Si", 0.6639, 0.8322, 0.9992], ["Si", 0.5016, 0.0034, 0.9992], ["Si", 0.666, 0.3369, 0.9993], ["Si", 0.8321, 0.667, 0.0013], ["Si", 0.8336, 0.167, 0.9988], ["C", 0.1634, 0.6666, 0.0146], ["C", 0.3335, 0.0005, 0.0136], ["C", 0.1652, 0.1656, 0.0134], ["C", 0.3296, 0.5003, 0.0139], ["C", 0.4977, 0.8332, 0.0132], ["C", 0.4991, 0.3349, 0.0141], ["C", 0.6643, 0.6676, 0.0143], ["C", 0.8312, 0.999, 0.0132], ["C", 0.6681, 0.1694, 0.0134], ["C", 0.8301, 0.5004, 0.0152], ["C", 0.9997, 0.8347, 0.0142], ["C", 0.9983, 0.3311, 0.0143], ["Si", 0.1664, 0.6668, 0.0572], ["Si", 0.3336, 0.0002, 0.0567], ["Si", 0.1663, 0.1663, 0.0566], ["Si", 0.3324, 0.4999, 0.0569], ["Si", 0.4998, 0.8334, 0.0566], ["Si", 0.5, 0.3336, 0.0568], ["Si", 0.6661, 0.667, 0.0571], ["Si", 0.8329, 0.9998, 0.0566], ["Si", 0.6672, 0.1673, 0.0566], ["Si", 0.8323, 0.4998, 0.0574], ["Si", 0.0003, 0.834, 0.057], ["Si", 0.9995, 0.3324, 0.057], ["C", 0.1667, 0.5, 0.0712], ["C", 0.3333, 0.8333, 0.0712], ["C", 0.1667, 1.0, 0.0712], ["C", 0.3333, 0.3333, 0.0712], ["C", 0.5, 0.6667, 0.0712], ["C", 0.5, 0.1667, 0.0712], ["C", 0.6667, 0.5, 0.0712], ["C", 0.8333, 0.8333, 0.0712], ["C", 0.6667, 1.0, 0.0712], ["C", 0.8333, 0.3333, 0.0712], ["C", 0.0, 0.6667, 0.0712], ["C", 0.0, 0.1667, 0.0712], ["Si", 0.1667, 0.5, 0.1141], ["Si", 0.3333, 0.8333, 0.1141], ["Si", 0.1667, 1.0, 0.1141], ["Si", 0.3333, 0.3333, 0.1141], ["Si", 0.5, 0.6667, 0.1141], ["Si", 0.5, 0.1667, 0.1141], ["Si", 0.6667, 0.5, 0.1141], ["Si", 0.8333, 0.8333, 0.1141], ["Si", 0.6667, 1.0, 0.1141], ["Si", 0.8333, 0.3333, 0.1141], ["Si", 0.0, 0.6667, 0.1141], ["Si", 0.0, 0.1667, 0.1141], ["C", 0.1667, 0.6667, 0.1284], ["C", 0.3333, 0.0, 0.1284], ["C", 0.1667, 0.1667, 0.1284], ["C", 0.3333, 0.5, 0.1284], ["C", 0.5, 0.8333, 0.1284], ["C", 0.5, 0.3333, 0.1284], ["C", 0.6667, 0.6667, 0.1284], ["C", 0.8333, 0.0, 0.1284], ["C", 0.6667, 0.1667, 0.1284], ["C", 0.8333, 0.5, 0.1284], ["C", 0.0, 0.8333, 0.1284], ["C", 0.0, 0.3333, 0.1284], ["Si", 0.1667, 0.6667, 0.1712], ["Si", 0.3333, 0.0, 0.1712], ["Si", 0.1667, 0.1667, 0.1712], ["Si", 0.3333, 0.5, 0.1712], ["Si", 0.5, 0.8333, 0.1712], ["Si", 0.5, 0.3333, 0.1712], ["Si", 0.6667, 0.6667, 0.1712], ["Si", 0.8333, 0.0, 0.1712], ["Si", 0.6667, 0.1667, 0.1712], ["Si", 0.8333, 0.5, 0.1712], ["Si", 0.0, 0.8333, 0.1712], ["Si", 0.0, 0.3333, 0.1712], ["C", 1.0, 0.5, 0.1853], ["C", 0.1667, 0.8333, 0.1853], ["C", 0.0, 0.0, 0.1853], ["C", 0.1667, 0.3333, 0.1853], ["C", 0.3333, 0.6667, 0.1853], ["C", 0.3333, 0.1667, 0.1853], ["C", 0.5, 0.5, 0.1853], ["C", 0.6667, 0.8333, 0.1853], ["C", 0.5, 1.0, 0.1853], ["C", 0.6667, 0.3333, 0.1853], ["C", 0.8333, 0.6667, 0.1853], ["C", 0.8333, 0.1667, 0.1853], ["Si", 1.0, 0.5, 0.2282], ["Si", 0.1667, 0.8333, 0.2282], ["Si", 0.0, 0.0, 0.2282], ["Si", 0.1667, 0.3333, 0.2282], ["Si", 0.3333, 0.6667, 0.2282], ["Si", 0.3333, 0.1667, 0.2282], ["Si", 0.5, 0.5, 0.2282], ["Si", 0.6667, 0.8333, 0.2282], ["Si", 0.5, 1.0, 0.2282], ["Si", 0.6667, 0.3333, 0.2282], ["Si", 0.8333, 0.6667, 0.2282], ["Si", 0.8333, 0.1667, 0.2282], ["C", 0.1667, 0.6667, 0.2425], ["C", 0.3333, 0.0, 0.2425], ["C", 0.1667, 0.1667, 0.2425], ["C", 0.3333, 0.5, 0.2425], ["C", 0.5, 0.8333, 0.2425], ["C", 0.5, 0.3333, 0.2425], ["C", 0.6667, 0.6667, 0.2425], ["C", 0.8333, 0.0, 0.2425], ["C", 0.6667, 0.1667, 0.2425], ["C", 0.8333, 0.5, 0.2425], ["C", 0.0, 0.8333, 0.2425], ["C", 0.0, 0.3333, 0.2425], ["H", 0.1667, 0.6667, 0.2668], ["H", 0.3333, 0.0, 0.2668], ["H", 0.1667, 0.1667, 0.2668], ["H", 0.3333, 0.5, 0.2668], ["H", 0.5, 0.8333, 0.2668], ["H", 0.5, 0.3333, 0.2668], ["H", 0.6667, 0.6667, 0.2668], ["H", 0.8333, 0.0, 0.2668], ["H", 0.6667, 0.1667, 0.2668], ["H", 0.8333, 0.5, 0.2668], ["H", 0.0, 0.8333, 0.2668], ["H", 0.0, 0.3333, 0.2668], ["O", 0.483, 0.9022, 0.8293], ["O", 0.6859, 0.4644, 0.7571], ["Zr", 0.7289, 0.052, 0.7496], ["Zr", 0.8392, 0.3485, 0.6827], ["O", 0.1218, 0.8066, 0.7635], ["Zr", 0.7164, 0.7858, 0.8112], ["O", 0.6341, 0.6743, 0.9078], ["O", 0.0255, 0.8113, 0.8417], ["O", 0.7226, 0.6097, 0.8479], ["O", 0.8809, 0.7797, 0.7881], ["O", 0.444, 0.6043, 0.7093], ["O", 0.5456, 0.9104, 0.7274], ["O", 0.4573, 0.1133, 0.854], ["O", 0.8481, 0.1968, 0.6589], ["Zr", 0.0705, 0.2124, 0.7524], ["O", 0.9786, 0.4866, 0.9657], ["O", 0.4897, 0.9823, 0.6606], ["O", 0.3374, 0.1876, 0.6603], ["O", 0.6669, 0.8359, 0.6629], ["O", 0.7088, 0.9341, 0.7863], ["Zr", 0.3595, 0.6094, 0.8024], ["Zr", 0.0368, 0.1731, 0.9309], ["O", 0.8503, 0.9681, 0.8451], ["Zr", 0.5653, 0.5655, 0.7395], ["Zr", 0.8242, 0.7936, 0.9316], ["O", 0.3547, 0.995, 0.9103], ["O", 0.019, 0.8287, 0.7112], ["O", 0.9635, 0.8038, 0.899], ["Zr", 0.896, 0.6197, 0.8675], ["O", 0.3534, 0.7424, 0.7743], ["Zr", 0.663, 0.0098, 0.9297], ["O", 0.3463, 0.1753, 0.9628], ["O", 0.1892, 0.3978, 0.7874], ["O", 0.6663, 0.3414, 0.962], ["O", 0.8643, 0.6995, 0.6608], ["Zr", 0.8724, 0.8667, 0.6911], ["Zr", 0.0154, 0.9697, 0.8688], ["O", 0.3234, 0.6679, 0.657], ["O", 0.9273, 0.5349, 0.7149], ["O", 0.6751, 0.2019, 0.917], ["Zr", 0.3353, 0.3702, 0.6849], ["O", 0.0744, 0.5732, 0.9127], ["Zr", 0.488, 0.2067, 0.9299], ["Zr", 0.1424, 0.5044, 0.8748], ["O", 0.9478, 0.532, 0.7851], ["O", 0.9118, 0.2427, 0.7702], ["Zr", 0.3387, 0.8953, 0.7509], ["O", 0.7291, 0.2273, 0.7187], ["Zr", 0.9896, 0.4005, 0.8067], ["O", 0.8946, 0.0415, 0.727], ["O", 0.1449, 0.1381, 0.8978], ["O", 0.7971, 0.5144, 0.9055], ["Zr", 0.2456, 0.7735, 0.9283], ["Zr", 0.4366, 0.9231, 0.8732], ["Zr", 0.4547, 0.6253, 0.9325], ["O", 0.6609, 0.8299, 0.9607], ["Zr", 0.4685, 0.787, 0.6884], ["O", 0.5485, 0.6235, 0.7822], ["Zr", 0.0734, 0.7025, 0.6875], ["O", 0.1929, 0.5637, 0.8302], ["O", 0.8313, 0.6748, 0.9645], ["O", 0.3178, 0.6661, 0.9621], ["O", 0.3925, 0.0789, 0.7237], ["O", 0.2501, 0.7381, 0.8782], ["O", 0.1809, 0.8618, 0.6563], ["O", 0.9932, 0.0021, 0.659], ["O", 0.0482, 0.2848, 0.8443], ["O", 0.9457, 0.4707, 0.8536], ["O", 0.1174, 0.1044, 0.7832], ["Mg", 0.3379, 0.2, 0.8679], ["O", 0.3754, 0.3736, 0.8419], ["O", 0.9631, 0.2902, 0.902], ["O", 0.3345, 0.5208, 0.8955], ["O", 0.8379, 0.161, 0.9607], ["O", 0.0067, 0.5199, 0.6576], ["O", 0.2715, 0.7861, 0.7082], ["O", 0.4754, 0.3346, 0.8985], ["O", 0.4793, 0.367, 0.7181], ["O", 0.1654, 0.8275, 0.9629], ["O", 0.6534, 0.0095, 0.8819], ["O", 0.7557, 0.7123, 0.7266], ["Zr", 0.9031, 0.6456, 0.7533], ["Zr", 0.5769, 0.2602, 0.7367], ["O", 0.7647, 0.2136, 0.8263], ["O", 0.4634, 0.8205, 0.917], ["O", 0.5873, 0.1254, 0.769], ["O", 0.1761, 0.3433, 0.6572], ["Zr", 0.5203, 0.5259, 0.8678], ["Mg", 0.1923, 0.2566, 0.8189], ["Mg", 0.3453, 0.0232, 0.6804], ["O", 0.1765, 0.0811, 0.8392], ["O", 0.1971, 0.3228, 0.7205], ["O", 0.1563, 0.321, 0.9623], ["O", 0.8512, 0.9916, 0.9126], ["Zr", 0.1119, 0.9244, 0.8004], ["O", 0.4886, 0.5106, 0.9635], ["O", 0.5154, 0.0125, 0.9621], ["O", 0.4961, 0.5045, 0.6573], ["Zr", 0.8421, 0.1543, 0.8605], ["Zr", 0.8613, 0.4004, 0.9289], ["Zr", 0.5331, 0.0881, 0.8144], ["O", 0.5197, 0.6771, 0.838], ["O", 0.6825, 0.3449, 0.6593], ["O", 0.989, 0.9941, 0.9613], ["O", 0.3309, 0.0055, 0.7931]]}, "structure_after_r2scan": {"lattice_angstrom": [[9.228, 5.328, 0.0], [-9.228, 5.328, 0.0], [0.0, 0.0, 44.129]], "sites_fractional": [["Si", 0.0033, 0.5041, 0.6194], ["Si", 0.1704, 0.8392, 0.6194], ["Si", 0.0017, 0.0024, 0.6218], ["Si", 0.1695, 0.3362, 0.6207], ["Si", 0.3318, 0.6657, 0.6202], ["Si", 0.3353, 0.1714, 0.6217], ["Si", 0.5021, 0.5029, 0.6204], ["Si", 0.6679, 0.8336, 0.6232], ["Si", 0.501, 0.9969, 0.623], ["Si", 0.6683, 0.335, 0.6212], ["Si", 0.8379, 0.6718, 0.6224], ["Si", 0.837, 0.1706, 0.6214], ["C", 0.1681, 0.6703, 0.6061], ["C", 0.3385, 0.0053, 0.6074], ["C", 0.1678, 0.1679, 0.6072], ["C", 0.3348, 0.5018, 0.606], ["C", 0.502, 0.833, 0.6076], ["C", 0.5024, 0.3352, 0.6071], ["C", 0.6707, 0.6701, 0.6078], ["C", 0.8337, 0.0014, 0.6082], ["C", 0.6669, 0.1663, 0.6079], ["C", 0.8346, 0.503, 0.6073], ["C", 0.0022, 0.8365, 0.6067], ["C", 0.0027, 0.3364, 0.6067], ["Si", 0.1667, 0.667, 0.5636], ["Si", 0.3348, 0.0015, 0.5643], ["Si", 0.1668, 0.1665, 0.5643], ["Si", 0.3335, 0.5003, 0.5638], ["Si", 0.5009, 0.8334, 0.5645], ["Si", 0.5003, 0.3332, 0.5642], ["Si", 0.6676, 0.6677, 0.5645], ["Si", 0.8328, 0.9998, 0.5647], ["Si", 0.6661, 0.166, 0.5646], ["Si", 0.8332, 0.5008, 0.5642], ["Si", 1.0, 0.8338, 0.5641], ["Si", 0.0005, 0.3337, 0.5639], ["C", 0.1667, 0.5, 0.5498], ["C", 0.3333, 0.8333, 0.5498], ["C", 0.1667, 1.0, 0.5498], ["C", 0.3333, 0.3333, 0.5498], ["C", 0.5, 0.6667, 0.5498], ["C", 0.5, 0.1667, 0.5498], ["C", 0.6667, 0.5, 0.5498], ["C", 0.8333, 0.8333, 0.5498], ["C", 0.6667, 1.0, 0.5498], ["C", 0.8333, 0.3333, 0.5498], ["C", 0.0, 0.6667, 0.5498], ["C", 0.0, 0.1667, 0.5498], ["Si", 0.1667, 0.5, 0.5069], ["Si", 0.3333, 0.8333, 0.5069], ["Si", 0.1667, 1.0, 0.5069], ["Si", 0.3333, 0.3333, 0.5069], ["Si", 0.5, 0.6667, 0.5069], ["Si", 0.5, 0.1667, 0.5069], ["Si", 0.6667, 0.5, 0.5069], ["Si", 0.8333, 0.8333, 0.5069], ["Si", 0.6667, 1.0, 0.5069], ["Si", 0.8333, 0.3333, 0.5069], ["Si", 0.0, 0.6667, 0.5069], ["Si", 0.0, 0.1667, 0.5069], ["C", 0.1667, 0.6667, 0.4926], ["C", 0.3333, 0.0, 0.4926], ["C", 0.1667, 0.1667, 0.4926], ["C", 0.3333, 0.5, 0.4926], ["C", 0.5, 0.8333, 0.4926], ["C", 0.5, 0.3333, 0.4926], ["C", 0.6667, 0.6667, 0.4926], ["C", 0.8333, 0.0, 0.4926], ["C", 0.6667, 0.1667, 0.4926], ["C", 0.8333, 0.5, 0.4926], ["C", 0.0, 0.8333, 0.4926], ["C", 0.0, 0.3333, 0.4926], ["Si", 0.1667, 0.6667, 0.4498], ["Si", 0.3333, 0.0, 0.4498], ["Si", 0.1667, 0.1667, 0.4498], ["Si", 0.3333, 0.5, 0.4498], ["Si", 0.5, 0.8333, 0.4498], ["Si", 0.5, 0.3333, 0.4498], ["Si", 0.6667, 0.6667, 0.4498], ["Si", 0.8333, 0.0, 0.4498], ["Si", 0.6667, 0.1667, 0.4498], ["Si", 0.8333, 0.5, 0.4498], ["Si", 0.0, 0.8333, 0.4498], ["Si", 0.0, 0.3333, 0.4498], ["C", 1.0, 0.5, 0.4357], ["C", 0.1667, 0.8333, 0.4357], ["C", 0.0, 0.0, 0.4357], ["C", 0.1667, 0.3333, 0.4357], ["C", 0.3333, 0.6667, 0.4357], ["C", 0.3333, 0.1667, 0.4357], ["C", 0.5, 0.5, 0.4357], ["C", 0.6667, 0.8333, 0.4357], ["C", 0.5, 1.0, 0.4357], ["C", 0.6667, 0.3333, 0.4357], ["C", 0.8333, 0.6667, 0.4357], ["C", 0.8333, 0.1667, 0.4357], ["Si", 1.0, 0.5, 0.3928], ["Si", 0.1667, 0.8333, 0.3928], ["Si", 0.0, 0.0, 0.3928], ["Si", 0.1667, 0.3333, 0.3928], ["Si", 0.3333, 0.6667, 0.3928], ["Si", 0.3333, 0.1667, 0.3928], ["Si", 0.5, 0.5, 0.3928], ["Si", 0.6667, 0.8333, 0.3928], ["Si", 0.5, 1.0, 0.3928], ["Si", 0.6667, 0.3333, 0.3928], ["Si", 0.8333, 0.6667, 0.3928], ["Si", 0.8333, 0.1667, 0.3928], ["C", 0.1667, 0.6667, 0.3785], ["C", 0.3333, 0.0, 0.3785], ["C", 0.1667, 0.1667, 0.3785], ["C", 0.3333, 0.5, 0.3785], ["C", 0.5, 0.8333, 0.3785], ["C", 0.5, 0.3333, 0.3785], ["C", 0.6667, 0.6667, 0.3785], ["C", 0.8333, 0.0, 0.3785], ["C", 0.6667, 0.1667, 0.3785], ["C", 0.8333, 0.5, 0.3785], ["C", 0.0, 0.8333, 0.3785], ["C", 0.0, 0.3333, 0.3785], ["H", 0.1667, 0.6667, 0.3542], ["H", 0.3333, 0.0, 0.3542], ["H", 0.1667, 0.1667, 0.3542], ["H", 0.3333, 0.5, 0.3542], ["H", 0.5, 0.8333, 0.3542], ["H", 0.5, 0.3333, 0.3542], ["H", 0.6667, 0.6667, 0.3542], ["H", 0.8333, 0.0, 0.3542], ["H", 0.6667, 0.1667, 0.3542], ["H", 0.8333, 0.5, 0.3542], ["H", 0.0, 0.8333, 0.3542], ["H", 0.0, 0.3333, 0.3542], ["Si", 0.9949, 0.4955, 0.0013], ["Si", 0.1642, 0.8301, 0.9998], ["Si", 0.9972, 0.9949, 0.9993], ["Si", 0.1634, 0.329, 0.9992], ["Si", 0.3255, 0.6621, 1.0], ["Si", 0.3324, 0.1645, 0.9995], ["Si", 0.4962, 0.4973, 0.0004], ["Si", 0.6628, 0.8286, 0.9995], ["Si", 0.5, 0.9997, 0.9992], ["Si", 0.665, 0.3326, 0.9994], ["Si", 0.831, 0.6631, 0.0013], ["Si", 0.8328, 0.1642, 0.9988], ["C", 0.1627, 0.6637, 0.0145], ["C", 0.3323, 0.9976, 0.0136], ["C", 0.1642, 0.1627, 0.0133], ["C", 0.3288, 0.4971, 0.0138], ["C", 0.4965, 0.83, 0.013], ["C", 0.4983, 0.3318, 0.0139], ["C", 0.6638, 0.6644, 0.0143], ["C", 0.8303, 0.9964, 0.0132], ["C", 0.667, 0.1658, 0.0134], ["C", 0.8296, 0.4971, 0.0149], ["C", 0.9988, 0.8313, 0.0141], ["C", 0.998, 0.3292, 0.014], ["Si", 0.1661, 0.6663, 0.0571], ["Si", 0.3333, 0.9996, 0.0566], ["Si", 0.1661, 0.1658, 0.0566], ["Si", 0.332, 0.4993, 0.0568], ["Si", 0.4994, 0.8327, 0.0566], ["Si", 0.4999, 0.3331, 0.0568], ["Si", 0.666, 0.6664, 0.0571], ["Si", 0.8327, 0.9994, 0.0566], ["Si", 0.6671, 0.1667, 0.0566], ["Si", 0.8322, 0.4992, 0.0573], ["Si", 0.0002, 0.8333, 0.057], ["Si", 0.9995, 0.3321, 0.0569], ["C", 0.1667, 0.5, 0.0712], ["C", 0.3333, 0.8333, 0.0712], ["C", 0.1667, 1.0, 0.0712], ["C", 0.3333, 0.3333, 0.0712], ["C", 0.5, 0.6667, 0.0712], ["C", 0.5, 0.1667, 0.0712], ["C", 0.6667, 0.5, 0.0712], ["C", 0.8333, 0.8333, 0.0712], ["C", 0.6667, 1.0, 0.0712], ["C", 0.8333, 0.3333, 0.0712], ["C", 0.0, 0.6667, 0.0712], ["C", 0.0, 0.1667, 0.0712], ["Si", 0.1667, 0.5, 0.1141], ["Si", 0.3333, 0.8333, 0.1141], ["Si", 0.1667, 1.0, 0.1141], ["Si", 0.3333, 0.3333, 0.1141], ["Si", 0.5, 0.6667, 0.1141], ["Si", 0.5, 0.1667, 0.1141], ["Si", 0.6667, 0.5, 0.1141], ["Si", 0.8333, 0.8333, 0.1141], ["Si", 0.6667, 1.0, 0.1141], ["Si", 0.8333, 0.3333, 0.1141], ["Si", 0.0, 0.6667, 0.1141], ["Si", 0.0, 0.1667, 0.1141], ["C", 0.1667, 0.6667, 0.1284], ["C", 0.3333, 0.0, 0.1284], ["C", 0.1667, 0.1667, 0.1284], ["C", 0.3333, 0.5, 0.1284], ["C", 0.5, 0.8333, 0.1284], ["C", 0.5, 0.3333, 0.1284], ["C", 0.6667, 0.6667, 0.1284], ["C", 0.8333, 0.0, 0.1284], ["C", 0.6667, 0.1667, 0.1284], ["C", 0.8333, 0.5, 0.1284], ["C", 0.0, 0.8333, 0.1284], ["C", 0.0, 0.3333, 0.1284], ["Si", 0.1667, 0.6667, 0.1712], ["Si", 0.3333, 0.0, 0.1712], ["Si", 0.1667, 0.1667, 0.1712], ["Si", 0.3333, 0.5, 0.1712], ["Si", 0.5, 0.8333, 0.1712], ["Si", 0.5, 0.3333, 0.1712], ["Si", 0.6667, 0.6667, 0.1712], ["Si", 0.8333, 0.0, 0.1712], ["Si", 0.6667, 0.1667, 0.1712], ["Si", 0.8333, 0.5, 0.1712], ["Si", 0.0, 0.8333, 0.1712], ["Si", 0.0, 0.3333, 0.1712], ["C", 1.0, 0.5, 0.1853], ["C", 0.1667, 0.8333, 0.1853], ["C", 0.0, 0.0, 0.1853], ["C", 0.1667, 0.3333, 0.1853], ["C", 0.3333, 0.6667, 0.1853], ["C", 0.3333, 0.1667, 0.1853], ["C", 0.5, 0.5, 0.1853], ["C", 0.6667, 0.8333, 0.1853], ["C", 0.5, 1.0, 0.1853], ["C", 0.6667, 0.3333, 0.1853], ["C", 0.8333, 0.6667, 0.1853], ["C", 0.8333, 0.1667, 0.1853], ["Si", 1.0, 0.5, 0.2282], ["Si", 0.1667, 0.8333, 0.2282], ["Si", 0.0, 0.0, 0.2282], ["Si", 0.1667, 0.3333, 0.2282], ["Si", 0.3333, 0.6667, 0.2282], ["Si", 0.3333, 0.1667, 0.2282], ["Si", 0.5, 0.5, 0.2282], ["Si", 0.6667, 0.8333, 0.2282], ["Si", 0.5, 1.0, 0.2282], ["Si", 0.6667, 0.3333, 0.2282], ["Si", 0.8333, 0.6667, 0.2282], ["Si", 0.8333, 0.1667, 0.2282], ["C", 0.1667, 0.6667, 0.2425], ["C", 0.3333, 0.0, 0.2425], ["C", 0.1667, 0.1667, 0.2425], ["C", 0.3333, 0.5, 0.2425], ["C", 0.5, 0.8333, 0.2425], ["C", 0.5, 0.3333, 0.2425], ["C", 0.6667, 0.6667, 0.2425], ["C", 0.8333, 0.0, 0.2425], ["C", 0.6667, 0.1667, 0.2425], ["C", 0.8333, 0.5, 0.2425], ["C", 0.0, 0.8333, 0.2425], ["C", 0.0, 0.3333, 0.2425], ["H", 0.1667, 0.6667, 0.2668], ["H", 0.3333, 0.0, 0.2668], ["H", 0.1667, 0.1667, 0.2668], ["H", 0.3333, 0.5, 0.2668], ["H", 0.5, 0.8333, 0.2668], ["H", 0.5, 0.3333, 0.2668], ["H", 0.6667, 0.6667, 0.2668], ["H", 0.8333, 0.0, 0.2668], ["H", 0.6667, 0.1667, 0.2668], ["H", 0.8333, 0.5, 0.2668], ["H", 0.0, 0.8333, 0.2668], ["H", 0.0, 0.3333, 0.2668], ["O", 0.4886, 0.8879, 0.8303], ["O", 0.6842, 0.442, 0.7579], ["Zr", 0.7324, 0.0311, 0.7502], ["Zr", 0.8358, 0.3384, 0.6827], ["O", 0.122, 0.7847, 0.7635], ["Zr", 0.7135, 0.7579, 0.8114], ["O", 0.6295, 0.662, 0.9083], ["O", 0.0242, 0.7885, 0.8429], ["O", 0.7189, 0.5865, 0.8488], ["O", 0.8805, 0.7523, 0.7893], ["O", 0.4492, 0.5895, 0.709], ["O", 0.5521, 0.894, 0.7269], ["O", 0.4571, 0.0972, 0.8539], ["O", 0.8474, 0.1912, 0.6584], ["Zr", 0.0738, 0.1901, 0.7527], ["O", 0.982, 0.4858, 0.965], ["O", 0.4889, 0.9763, 0.6603], ["O", 0.3376, 0.1793, 0.6597], ["O", 0.6629, 0.8274, 0.6617], ["O", 0.712, 0.9078, 0.7859], ["Zr", 0.3586, 0.5822, 0.802], ["Zr", 0.0397, 0.1632, 0.931], ["O", 0.8485, 0.9443, 0.8459], ["Zr", 0.5719, 0.5482, 0.7384], ["Zr", 0.8193, 0.7855, 0.9323], ["O", 0.3471, 0.9797, 0.9098], ["O", 0.0344, 0.8227, 0.7086], ["O", 0.9529, 0.7822, 0.9], ["Zr", 0.8929, 0.5964, 0.8689], ["O", 0.3567, 0.7208, 0.7747], ["Zr", 0.6601, 0.9984, 0.9305], ["O", 0.3427, 0.168, 0.9626], ["O", 0.1891, 0.3723, 0.7875], ["O", 0.665, 0.3317, 0.9619], ["O", 0.8537, 0.6889, 0.6598], ["Zr", 0.8801, 0.8489, 0.6905], ["Zr", 0.0141, 0.9472, 0.8692], ["O", 0.32, 0.6626, 0.6572], ["O", 0.9347, 0.5237, 0.715], ["O", 0.67, 0.1861, 0.917], ["Zr", 0.3391, 0.3587, 0.6844], ["O", 0.0626, 0.5639, 0.9106], ["Zr", 0.4854, 0.1922, 0.9308], ["Zr", 0.1412, 0.4911, 0.8748], ["O", 0.9469, 0.5038, 0.7851], ["O", 0.9128, 0.219, 0.7707], ["Zr", 0.344, 0.8775, 0.7521], ["O", 0.7288, 0.2126, 0.7187], ["Zr", 0.988, 0.3728, 0.8075], ["O", 0.8978, 0.0243, 0.7274], ["O", 0.141, 0.1189, 0.8977], ["O", 0.7836, 0.4825, 0.9047], ["Zr", 0.2377, 0.761, 0.9285], ["Zr", 0.4359, 0.9076, 0.8736], ["Zr", 0.4492, 0.6131, 0.9326], ["O", 0.6593, 0.8239, 0.9608], ["Zr", 0.4747, 0.7741, 0.688], ["O", 0.5489, 0.5987, 0.7818], ["Zr", 0.0897, 0.6895, 0.6883], ["O", 0.1931, 0.5395, 0.8302], ["O", 0.828, 0.6663, 0.9643], ["O", 0.3138, 0.6581, 0.9619], ["O", 0.3906, 0.0583, 0.7242], ["O", 0.2517, 0.7202, 0.8777], ["O", 0.1805, 0.8486, 0.6566], ["O", 0.9925, 0.9935, 0.6589], ["O", 0.0451, 0.2593, 0.8441], ["O", 0.9465, 0.4534, 0.8528], ["O", 0.1176, 0.0792, 0.7833], ["Mg", 0.3346, 0.178, 0.8686], ["O", 0.3747, 0.3518, 0.8422], ["O", 0.9647, 0.2781, 0.9022], ["O", 0.3301, 0.5034, 0.8959], ["O", 0.8369, 0.1585, 0.9605], ["O", 0.0041, 0.5103, 0.6574], ["O", 0.2794, 0.7673, 0.7097], ["O", 0.4709, 0.317, 0.8988], ["O", 0.4914, 0.3528, 0.7158], ["O", 0.1638, 0.8218, 0.9627], ["O", 0.6512, 0.9943, 0.8828], ["O", 0.7647, 0.6931, 0.7264], ["Zr", 0.9046, 0.6193, 0.755], ["Zr", 0.5754, 0.2391, 0.7374], ["O", 0.7677, 0.191, 0.8267], ["O", 0.4585, 0.809, 0.9173], ["O", 0.5813, 0.095, 0.7689], ["O", 0.1802, 0.3384, 0.6574], ["Zr", 0.5172, 0.5042, 0.8686], ["Mg", 0.1911, 0.2324, 0.8195], ["Mg", 0.3448, 0.0158, 0.6803], ["O", 0.1751, 0.0575, 0.8395], ["O", 0.2079, 0.2995, 0.7216], ["O", 0.1559, 0.3155, 0.9618], ["O", 0.8497, 0.9837, 0.9127], ["Zr", 0.1122, 0.9006, 0.8011], ["O", 0.4878, 0.5038, 0.9635], ["O", 0.5119, 0.0071, 0.9619], ["O", 0.4954, 0.4985, 0.6568], ["Zr", 0.8425, 0.1302, 0.8614], ["Zr", 0.8579, 0.3827, 0.9299], ["Zr", 0.5365, 0.0717, 0.8151], ["O", 0.5168, 0.6531, 0.8375], ["O", 0.6825, 0.3381, 0.6589], ["O", 0.9866, 0.9867, 0.9615], ["O", 0.3304, 0.9818, 0.7938]]}, "definitions": "The barrier for holes is the channel's valence edge less the insulator's, and that for electrons is the insulator's conduction edge less the channel's. By our own rule, the glass's valence edge passes over one filled level for every 20 anions, which in oxides usually puts it 0.2 to 0.7 eV under the highest, and with nitrogen can put it further. Its conduction edge passes over up to as many empty levels that are spread over fewer than ten atoms.", "run_times": ["r²SCAN and HSE06 on the channel's crystal (8 atoms): 8 s on 16 vCPUs (Intel Xeon).", "melt, quench and vibrations of the glass with PET-MAD, 6 runs (104 atoms): 2,527 to 2,628 s each on 4 vCPUs (AMD EPYC).", "r²SCAN relaxation of the glass in the DFT code, 6 runs (104 atoms): 164 to 568 s each on 16 vCPUs (AMD EPYC).", "levels of the glass in the DFT code, once with HSE06 and twice with dielectric-dependent PBE0, 6 runs (104 atoms): 197 to 679 s each on 16 vCPUs (AMD EPYC, Intel Xeon).", "melt and quench of the insulator on the channel with PET-MAD, 10 runs (273 atoms): 1,093 to 2,692 s each on 16 vCPUs (AMD EPYC).", "r²SCAN relaxation of the stack in the DFT code, 10 runs (369 atoms): 146 to 376 s each on 16 vCPUs (AMD EPYC, Intel Xeon)."]}